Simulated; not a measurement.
{"formula": "HgNpCl3", "space_group": "P-1", "property": "magnetic ordering temperature, exchange couplings and magnons", "method": {"name": "r²SCAN+rVV10 fit to collinear orders' energies, with a classical Monte Carlo", "program": "The DFT code and UppASD 6.0.2", "known_error": "Our tests had too few crystals with such spins to give its error."}, "notes": ["These values belong to the calculated collinear order, which may well not be the real one, and another order would have others.", "The couplings are from the energies of collinear orders, with the relaxed crystal held. 25 runs were made, in cells of up to 20 atoms. The k-meshes have 18 to 36 points.", "The Curie–Weiss temperature is much rougher than an ordering temperature, and can have the wrong sign where couplings compete.", "With the same couplings, quantum spins S would have mean-field and Curie–Weiss temperatures (S + 1)/S times as large as these classical ones.", "The remaining notes are on the crystal's structure and ground state.", "A partly filled 5f shell has several states in r²SCAN, and a calculation can end in one that is up to 0.1 eV per atom above the lowest, with another gap and another ranking of the magnetic orders.", "The ground state's moments on neptunium are the spins alone, without the orbital moments that spin–orbit coupling brings. The real moments on neptunium, and their order, may be quite different, or they may vanish.", "r²SCAN puts the filled 5f levels of neptunium too high and the empty ones too low, so the real gap may be much wider than r²SCAN's, as it was by 1.5 to 2 eV in our tests of three dioxides.", "With spin–orbit coupling a gap in r²SCAN+rVV10 is usually too narrow, so it needn't be nearer the real one than the gap without.", "r²SCAN+rVV10 can choose the wrong magnetic order, or give one to a crystal that really has none."], "caution": "Some of these results are doubtful; see the notes after them.", "values": {"neel_temperature_K": null}, "structure": {"cell": {"a": 6.952, "b": 7.214, "c": 7.909, "alpha": 86.68, "beta": 124.12, "gamma": 112.12}, "sites": [["Hg", "2i", 0.2435, 0.4814, 0.0115], ["Np", "2i", 0.1497, 0.8113, 0.4644], ["Cl", "2i", 0.2315, 0.4616, 0.4992], ["Cl", "2i", 0.2319, 0.0504, 0.7727], ["Cl", "2i", 0.321, 0.0339, 0.249]], "relaxed_in": "r²SCAN+rVV10", "starting_structure": "a calculated one from the Alexandria database"}, "ground_state": {"method": "r²SCAN+rVV10", "program": "dft", "energy_above_hull_meV_per_atom": 161, "magnetic_order": "antiferromagnetic"}, "notes_on_the_results": {"notes": ["Because of the f moments of Np, none of the figures below is given as a value.", "They are fitted to E = −Σ J e·e over pairs of unit vectors, so a positive J favours parallel spins. There are 14 couplings, out to 8.4 Å, which take in those of longer bonds. Of the couplings, 1 is too small to tell from none, and taken as none. The fit misses the energies by 0.00 meV per spin, where those energies span 1.9 meV per spin. The spins are Np 4.0 μB, by the orders' net moments. Spin–orbit coupling is left out, and the functional describes the f moments of Np badly, so what follows may be far from the truth.", "The chief couplings in meV, each with the first atom's number of such neighbours and how their spins lie: Np–Np +0.39 (1 at 4.22 Å, parallel), −1.05 (1 at 4.31 Å, opposed), −0.48 (1 at 4.34 Å, opposed), +0.04 (2 at 6.95 Å, opposed), +0.04 (2 at 7.02 Å, parallel), 0.00 (1 at 7.02 Å, parallel), +0.01 (1 at 7.11 Å, opposed), +0.01 (2 at 7.21 Å, opposed), −0.03 (1 at 7.39 Å, opposed), −0.03 (1 at 7.62 Å, parallel), +0.02 (2 at 7.91 Å, opposed), +0.01 (2 at 7.91 Å, parallel), +0.02 (2 at 8.37 Å, opposed).", "All of one atom's couplings add up to: Np +1.85 meV. In such a sum each counts as positive where it favours this order. In the model, parallel spins lie 1.4 meV per spin above this order, with the structure held.", "Cooled in UppASD, the model ends in a spiral or canted state, 0.01 meV per spin below this order. That gain is 0.9% of the cooled state's energy. In that state the Np–Np pairs at 7.02 Å that are parallel in this order have a mean cosine of +0.30, and the Np–Np pairs at 7.62 Å that are parallel in this order have a mean cosine of −0.15.", "In a classical Monte Carlo (UppASD) the cooled state orders at 2.6 K, against 7.2 K in mean field. That state isn't the collinear order that was calculated, but is nearly level with it and has no net moment either. The Curie–Weiss temperature is −3.6 K for these classical spins.", "The remaining notes are on the crystal's structure and ground state.", "The crystal's relaxation moved far from the starting structure.", "The crystal's strongest bonds, judged by their lengths, formed layers before its relaxation, and now form a three-dimensional network."]}, "run_times": {"this_property": ["r²SCAN+rVV10 single point, 25 runs (spin-polarised): from 2.8 min (10 atoms, 36 k-points) to 13 min (20 atoms, 18 k-points) on 16 vCPUs, summing to 3.8 h.", "UppASD, classical Heisenberg Monte Carlo temperature scan with the model's ground state (4 spins and 38 couplings per cell, supercells of some thousands of spins): 45 s on 16 vCPUs (AMD EPYC).", "Together these used 61 vCPU-hours."]}}